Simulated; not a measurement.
{"formula": "FePt9Ga2", "space_group": "P4/mmm", "property": "altermagnetism and spin splitting", "method": {"name": "r²SCAN", "program": "dft", "known_error": "Its classing of a given order agreed with a second analysis for all 137 antiferromagnets in our tests, so it is as sure as the calculated order and structure."}, "notes": ["In the calculated order, spins are opposed in half of the Fe–Fe pairs at 3.90 Å and in all at 5.51 Å. The real crystal's pattern can be another.", "The values leave out spin–orbit coupling.", "The remaining notes are on the crystal's structure and ground state.", "r²SCAN puts the magnetic metals Cr, Fe and Co too low in energy beside many of their compounds, so one that has been made can seem unstable, most of all where that element is among its competing phases.", "r²SCAN can give a metal moments that are too large, or that the real one lacks, and can choose the wrong order."], "values": {"is_altermagnet": false, "largest_spin_moment_within_a_sphere_μB": 3.64}, "structure": {"cell": {"a": 3.898, "c": 11.723}, "sites": [["Fe", "1a", 0, 0, 0], ["Pt", "1c", 0.5, 0.5, 0], ["Pt", "2e", 0, 0.5, 0.5], ["Pt", "2h", 0.5, 0.5, 0.3328], ["Pt", "4i", 0, 0.5, 0.1646], ["Ga", "2g", 0, 0, 0.3336]], "relaxed_in": "r²SCAN", "starting_structure": "a calculated one from the Alexandria database"}, "ground_state": {"method": "r²SCAN", "program": "dft", "energy_above_hull_meV_per_atom": 12, "magnetic_order": "antiferromagnetic"}, "notes_on_the_results": {"notes": ["It isn't an altermagnet, since a translation takes one spin's atoms to the other's, which makes the two spins' bands the same at every k-point. None of the orders that were searched is one."]}}